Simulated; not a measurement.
{"formula": "MnTeS", "space_group": "R-3m", "property": "magnetic ground state among collinear orders", "method": {"name": "r²SCAN+rVV10", "program": "dft", "known_error": "On metals of V to Ni other than oxides and halides in our tests, it told rightly whether a magnet has a net moment or is an antiferromagnet in 82 of 96, made strong magnets' net moments 14% too large on average, and gave moments to 13 of 22 that have no magnetic order. Its competing phases and elements may have used any of our builds. Put on one zero, their energies agreed within 0.13 meV per atom in nine of ten, but about one magnetic run in fifty ended in another state."}, "notes": ["The moments are spins alone, and a site's is that within a sphere whose radius is about 0.4 of its atom's shortest bond.", "The values with spin–orbit coupling rest on a further run, with no atom moved and the spins started along c. All the others leave it out.", "Plain r²SCAN's moments in the antiferromagnetic metals that we tested were about right where the measured ones are large, but 1 to 2 μB too high where those are about 2 μB or less. Plain r²SCAN also gives moments, small or large, to many metals that have no magnetic order.", "Without a U, r²SCAN+rVV10 can turn an insulating sulfide or selenide with moments into a metal, as r²SCAN did GaV₄S₈ in our tests, though most such metals had no gap in HSE06 either.", "r²SCAN's large moments on Mn made several metals' volumes over 5% too large in our tests."], "caution": "Some of these results are doubtful; see the notes after them.", "structure": {"cell": {"a": 3.591, "c": 35.537}, "sites": [["Mn", "6c", 0, 0, 0.0699], ["Te", "6c", 0, 0, 0.2151], ["S", "6c", 0, 0, 0.371]], "relaxed_in": "r²SCAN+rVV10", "starting_structure": "a calculated one from the Alexandria database"}, "values": {"magnetic_order": "antiferromagnetic", "kind_of_order_is_decided_in_this_method": false, "net_moment_μB_per_formula_unit": 0.0, "site_moments_μB": {"Mn": [3.31, -3.31], "Te": [0.2, -0.2], "S": [0.1, -0.1]}, "with_spin_orbit": {"sizes_of_spin_moments_μB": {"Mn": 3.31, "Te": 0.2}}, "without_it_on_the_same_k_points": {"sizes_of_spin_moments_μB": {"Mn": 3.31, "Te": 0.21}}, "list_of_orders": [{"order": "the ground state's order (spins opposed in none of the Mn–Mn pairs at 3.59 Å, none at 4.97 Å and all at 7.23 Å)", "energy_meV_per_magnetic_atom": -2.6}, {"order": "parallel spins", "energy_meV_per_magnetic_atom": 0}, {"order": "spins opposed in none of the Mn–Mn pairs at 3.59 Å, all at 4.97 Å and none at 7.23 Å", "energy_meV_per_magnetic_atom": 33}, {"order": "spins opposed in none of the Mn–Mn pairs at 3.59 Å, all at 4.97 Å and all at 7.23 Å", "energy_meV_per_magnetic_atom": 33}]}, "ground_state": {"method": "r²SCAN+rVV10", "program": "dft", "energy_above_hull_meV_per_atom": 165}, "notes_on_the_results": {"notes": ["By their coarse meshes of k-points, the list's energies can be several meV off.", "The crystal's relaxation began in space group C2/m with 6 atoms in the primitive cell, and ended within 0.03 Å of the higher symmetry of space group R-3m.", "Another structure of this formula, one built by analogy with a form of ReTeS, in space group F-43m, lies 50 meV per atom below the crystal.", "The magnetic order is undecided, since the lowest states are too close to rank with confidence. One of them has a net moment of 3.1 μB per formula unit, and the values are for another. Spins are parallel out to 6.22 Å, and opposed in 1/3 of the Mn–Mn pairs at 7.18 Å and in none at 7.96 Å. The spins form (001) layers 5.0 to 6.9 Å apart, two up and two down.", "This is the lowest state found from 19 collinear starts. The list's distances and energies, per Mn, are from rougher runs with fewer k-points, on the structure relaxed from parallel spins. With the two compared states relaxed and with the full k-points, this state lies 2.1 meV per Mn below parallel spins. The list leaves out further states, from +35 up."]}}